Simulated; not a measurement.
{"formula": "SrMn2P2", "space_group": "I4/mmm", "property": "phonon spectrum", "method": {"name": "harmonic phonons by finite displacements in r²SCAN", "program": "The DFT code for the forces and phonopy 4.13 for the interpolation, with our own scripts for the force constants and sums", "known_error": "In our tests of r²SCAN on magnetic insulators, mostly with a U, the highest optical frequency at Γ, without any longitudinal shift, was typically 1% from the measured one and at worst 35% (17 crystals), and the entropy, which lacks the spins' part, up to 22% too low (4)."}, "notes": ["The force constants are from frozen waves at 10 distinct wavevectors, on a superlattice that is at least 11 Å across.", "The LO–TO splitting is from Born charges and ε∞ found by perturbation theory with PBEsol+U, on the crystal as relaxed in PBEsol+U, with a U of 3.9 eV on Mn, so the longitudinal modes and the highest frequency are less sure than the rest.", "The optical frequencies at Γ are without the shift of the longitudinal modes.", "The sums over the modes are given whether or not the crystal survives to each temperature, and leave out anharmonicity, thermal expansion and the spins' part.", "An instability between the calculated wavevectors could be missed, as could a weak one to a uniform strain.", "The Debye temperature is that of a Debye spectrum with the same mean frequency, and can lie far from the usual one, which rests on the sound waves.", "The dispersion's lines are in the reciprocal axes of the conventional cell, and run from Γ up to the wave that doubles the primitive cell. A point with * is interpolated, which is least sure for the lowest branches, and can make a real mode imaginary. At ζ = 0 the longitudinal modes have their shift for that direction.", "Wavevectors q are in the reciprocal axes of the conventional cell.", "The remaining notes are on the crystal's structure and ground state.", "r²SCAN can choose the wrong magnetic order, or give one to a crystal that really has none."], "caution": "The crystal's structure or ground state is in some doubt; see the notes after the results.", "structure": {"cell": {"a": 3.967, "c": 12.556}, "sites": [["Sr", "2a", 0, 0, 0], ["Mn", "4d", 0, 0.5, 0.25], ["P", "4e", 0, 0, 0.3605]], "relaxed_in": "r²SCAN", "starting_structure": "a calculated one from the Open Quantum Materials Database"}, "values": {"has_imaginary_modes": false, "highest_frequency_cm-1": 343, "optical_frequencies_at_gamma_cm-1": [82, 82, 120, 166, 166, 170, 290, 293, 293, 294, 294, 315], "highest_longitudinal_frequency_at_gamma_cm-1": 341, "frequencies_at_zone_boundary_cm-1": {"q = (0, 0, 1)": [41, 41, 64, 64, 105, 115, 167, 167, 176, 264, 293, 293, 295, 295, 343], "q = (1/2, 0, 1/2)": [60, 85, 103, 111, 130, 135, 135, 201, 203, 273, 279, 290, 293, 302, 317], "q = (1/2, 1/2, 0)": [83, 102, 110, 116, 125, 168, 171, 173, 188, 263, 268, 295, 296, 302, 326]}, "dispersion_cm-1": {"(ζ, 0, 0)": {"ζ = 0": [0, 0, 0, 82, 103, 120, 166, 166, 170, 290, 293, 293, 293, 315, 341], "ζ = 1/4*": [46, 52, 93, 99, 110, 112, 159, 182, 188, 280, 288, 292, 292, 308, 331], "ζ = 1/2": [60, 86, 105, 106, 130, 135, 137, 201, 203, 270, 284, 290, 293, 299, 318], "ζ = 3/4*": [61, 82, 83, 87, 107, 116, 161, 185, 192, 254, 292, 293, 294, 302, 334], "ζ = 1": [41, 41, 64, 64, 105, 115, 167, 167, 176, 264, 293, 293, 295, 295, 343]}, "(ζ, ζ, 0)": {"ζ = 0": [0, 0, 0, 82, 103, 120, 166, 166, 170, 290, 293, 293, 293, 315, 341], "ζ = 1/8*": [27, 48, 71, 86, 111, 113, 172, 173, 174, 283, 288, 292, 294, 314, 336], "ζ = 1/4": [59, 86, 94, 98, 102, 151, 180, 181, 182, 269, 277, 291, 291, 312, 328], "ζ = 3/8*": [82, 100, 103, 107, 113, 176, 177, 178, 181, 263, 269, 290, 293, 309, 326], "ζ = 1/2": [83, 102, 110, 116, 125, 168, 171, 173, 188, 263, 268, 295, 296, 302, 326]}, "(0, 0, ζ)": {"ζ = 0": [0, 0, 0, 82, 82, 153, 166, 166, 170, 290, 293, 293, 293, 293, 332], "ζ = 1/4*": [13, 13, 29, 80, 80, 150, 166, 166, 171, 285, 293, 293, 294, 294, 332], "ζ = 1/2": [25, 25, 58, 75, 75, 142, 166, 166, 173, 275, 293, 293, 294, 294, 336], "ζ = 3/4*": [35, 35, 68, 68, 85, 129, 167, 167, 175, 266, 293, 293, 295, 295, 341], "ζ = 1": [41, 41, 64, 64, 105, 115, 167, 167, 176, 264, 293, 293, 295, 295, 343]}}, "density_of_states": {"bin_width_cm-1": 20, "percent_of_modes": [0, 1, 2, 6, 12, 12, 5, 3, 9, 10, 1, 0, 2, 8, 17, 7, 6, 0]}, "mean_frequency_cm-1": 193, "mean_frequency_by_element_cm-1": {"Sr": 91, "Mn": 187, "P": 250}, "debye_temperature_of_the_mean_frequency_K": 370, "widest_gap_cm-1": 45, "branch_groups": [{"branches": 9, "range_cm-1": [0, 203], "kinetic_energy_percent": {"Mn": 49, "Sr": 33, "P": 18}}, {"branches": 6, "range_cm-1": [248, 343], "kinetic_energy_percent": {"P": 74, "Mn": 26}}], "zero_point_energy_meV_per_atom": 35.9, "vibrational_free_energy_meV_per_atom": {"50 K": 35, "100 K": 32, "200 K": 15, "298 K": -12, "600 K": -139, "1000 K": -365}, "vibrational_entropy_J_per_K_mol_atoms": {"50 K": 3.1, "100 K": 10.0, "200 K": 22.3, "298 K": 31.1, "600 K": 47.8, "1000 K": 60.4}, "isochoric_heat_capacity_J_per_K_mol_atoms": {"50 K": 6.3, "100 K": 14.0, "200 K": 20.8, "298 K": 22.9, "600 K": 24.4, "1000 K": 24.7}, "isochoric_specific_heat_at_298_K_J_per_g_K": 0.442, "mean_on_site_force_constant_N_per_m": {"Sr": 46, "Mn": 133, "P": 124}, "rms_displacement_along_one_axis_at_298_K_Å": {"Sr": 0.114, "Mn": 0.092, "P": 0.093}, "rms_displacement_along_one_axis_at_0_K_Å": {"Sr": 0.048, "Mn": 0.045, "P": 0.051}, "rms_displacement_by_axis_at_298_K_Å": {"Sr": {"c": 0.117, "perpendicular to c": 0.112}, "Mn": {"c": 0.108, "perpendicular to c": 0.084}, "P": {"c": 0.097, "perpendicular to c": 0.091}}}, "measured": ["Measured on SrMn2P2 (trigonal CaAl2Si2-type, P-3m1): Debye temperature 329 K (single crystal, calorimetric, heat capacity)."], "ground_state": {"method": "r²SCAN", "program": "dft", "energy_above_hull_meV_per_atom": 0, "magnetic_order": "antiferromagnetic"}, "notes_on_the_results": {"notes": ["The zone's boundary is listed only where a wave doubles the cell. The softest mode there has 66% of its kinetic energy on Mn and 34% on P, and moves the atoms mostly perpendicular to c.", "The forces are those of its calculated antiferromagnetic order at 0 K.", "The remaining notes are on the crystal's structure and ground state.", "Without a U, the gap in r²SCAN of a compound with moments on an open d shell can be several times too narrow."]}, "run_times": {"this_property": ["r²SCAN single point (5 atoms, 512 k-points, spin-polarised): 23 s on 4 vCPUs (AMD EPYC).", "r²SCAN single point, 35 runs (spin-polarised): from 20 s (5 atoms, 512 k-points) to 95 s (20 atoms, 128 k-points) on 16 vCPUs, summing to 34 min.", "PBEsol+U single point, 3 runs (5 atoms, spin-polarised): from 10 s (100 k-points) to 12 s (400 k-points) on 4 vCPUs (AMD EPYC), summing to 34 s.", "PBEsol+U relaxation (5 atoms, 200 k-points, spin-polarised, 5 steps): 18 s on 4 vCPUs (AMD EPYC).", "PBEsol+U single point with band energies, 2 runs (5 atoms, 400 k-points, spin-polarised): 8 s (bands at 28 k-points) and 19 s (bands at 128 k-points) on 4 vCPUs (AMD EPYC).", "PBEsol+U DFPT permittivity and Born charges with their ground state (5 atoms, 243 k-points, 864-point k-mesh for the field's response in a reduced basis, 4,000-point k-mesh for the sum of the electric susceptibility, spin-polarised): 2.3 min on 16 vCPUs (AMD EPYC).", "phonopy, phonon spectrum and thermal properties from given force constants (5 atoms): 2 s on 4 vCPUs (Intel Xeon).", "phonopy, phonon density of states from given force constants (5 atoms): 1 s on 4 vCPUs (Intel Xeon).", "phonopy, phonon dispersion from given force constants (5 atoms): 1 s on 4 vCPUs (Intel Xeon).", "Together these used 9.8 vCPU-hours."]}}